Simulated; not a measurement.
{"formula": "C10H16ClN2S4Sb", "space_group": "P-1", "property": "relaxed structure and formation energy", "method": {"name": "r²SCAN+rVV10", "program": "dft", "known_error": "On molecular and organic crystals with hydrogen in our tests, none with a Hubbard U, it put 14 formation energies 0.1 eV per atom below their measured enthalpies, and made volumes 5% too small, on average. Its competing phases and elements may have used any of our builds. Put on one zero, their energies agreed within 0.13 meV per atom in nine of ten, but about one magnetic run in fifty ended in another state."}, "notes": ["The values with spin–orbit coupling rest on a further run, with no atom moved. All the others leave it out.", "The hull is built from a list of measured and predicted phases of these elements, in the same method. Most of those were relaxed by a learned potential and then loosely by DFT, which in a few left the potential's cell as it was.", "The formation energy leaves out zero-point energy, which matters with so much hydrogen.", "The cohesive energy is relative to free atoms, and not to free molecules.", "An organic compound can lie far above the hull and still keep, since its bonds change only over high barriers.", "The groups are judged by their atoms' distances, and leave out bonds to metals.", "A label such as N1 counts that element's sites, in the structure's order.", "Our list of phases has no other structure of this formula, so none was compared.", "In a crystal of molecules, the gap in r²SCAN+rVV10 was typically 35 to 45% narrower than by G₀W₀ in our tests."], "values": {"formation_energy_eV_per_atom": -0.152, "energy_above_hull_meV_per_atom": 138, "cohesive_energy_eV_per_atom": 4.28, "band_gap_eV": 2.91, "gap_is_direct": false, "least_direct_gap_eV": 2.94, "density_g_per_cm3": 1.97, "volume_Å3_per_atom": 11.13, "magnetic_order": "none", "formation_energy_with_spin_orbit_eV_per_atom": -0.151, "band_gap_with_spin_orbit_eV": 2.88, "least_direct_gap_with_spin_orbit_eV": 2.92, "covalent_groups_of_non_metals_per_formula_unit": {"C5H8NS2": 2}, "dimensions_of_bonding": 0, "is_polar": false, "nearest_neighbours_Å": {"H–C": 1.09, "N–C": 1.31, "C–S": 1.7, "Sb–S": 2.49, "H–Cl": 2.65}, "neighbours": {"N1": "3 C (1 at 1.31 and 2 at 1.47 Å)", "N2": "3 C (1 at 1.32 and 2 at 1.47 Å)", "H1, H2, H3, H4, H5, H6, H7, H8, H9, H10, H11, H12, H13, H14, H15 and H16": "1 C at 1.09 to 1.10 Å", "Sb": "4 S at 2.49 to 2.92 Å and 1 Cl at 2.66 Å", "C1, C4, C6 and C10": "2 H at 1.09 to 1.10 Å (108 to 109° apart), 1 N at 1.47 Å and 1 C at 1.52 Å (N–C–C 103 to 104°)", "C2, C3, C5 and C8": "2 H at 1.09 Å (108 to 109° apart) and 2 C at 1.52 to 1.53 Å (C–C–C 103 to 104°)", "C7 and C9": "1 N at 1.31 to 1.32 Å and 2 S at 1.70 to 1.75 Å", "S1, S2 and S4": "1 C at 1.72 to 1.75 Å and 1 Sb at 2.49 to 2.62 Å (C–S–Sb 86 to 93°)", "S3": "1 C at 1.70 Å and 1 Sb at 2.92 Å (C–S–Sb 80°)", "Cl": "1 H at 2.65 Å (bonded to another atom) and 1 Sb at 2.66 Å"}, "shortest_distances_of_other_pairs_Å": {"Sb–C": 3.03}, "lowest_mixture_of_other_formulas": [{"formula": "CH4", "space_group": "I-43m", "share_of_atoms": 0.294, "formation_energy_eV_per_atom": -0.258, "structure_is_from": "the Materials Project"}, {"formula": "NH4SbS2", "space_group": "C2/c", "share_of_atoms": 0.235, "formation_energy_eV_per_atom": -0.381, "structure_is_from": "our own calculations"}, {"formula": "C", "share_of_atoms": 0.235}, {"formula": "NH4Cl", "space_group": "P-43m", "share_of_atoms": 0.176, "formation_energy_eV_per_atom": -0.706, "structure_is_from": "the Materials Project"}, {"formula": "S", "share_of_atoms": 0.059}], "energy_above_that_mixture_meV_per_atom": 138}, "structure": {"cell": {"a": 6.221, "b": 10.263, "c": 13.105, "alpha": 111.06, "beta": 91.19, "gamma": 102.71}, "sites": [["N", "2i", 0.1199, 0.2443, 0.0772], ["N", "2i", 0.3429, 0.87, 0.5733], ["H", "2i", -0.0044, 0.8408, 0.5605], ["H", "2i", 0.0462, 0.8952, 0.7412], ["H", "2i", 0.0625, 0.3838, 0.5971], ["H", "2i", 0.049, 0.4389, 0.1752], ["H", "2i", 0.0921, 0.039, 0.0839], ["H", "2i", 0.13, 0.905, 0.4636], ["H", "2i", 0.1496, 0.6684, 0.9407], ["H", "2i", 0.126, 0.2823, 0.3048], ["H", "2i", 0.189, 0.6764, 0.3552], ["H", "2i", 0.2345, 0.6793, 0.7413], ["H", "2i", 0.1455, 0.5934, 0.5571], ["H", "2i", 0.2925, 0.8409, 0.8587], ["H", "2i", 0.2943, 0.5235, 0.4438], ["H", "2i", 0.3306, 0.1717, 0.1606], ["H", "2i", 0.4307, 0.25, 0.5035], ["H", "2i", 0.4871, 0.2526, 0.3715], ["Sb", "2i", 0.4623, 0.6931, 0.1709], ["C", "2i", 0.0413, 0.6713, 0.8754], ["C", "2i", 0.0199, 0.1957, 0.2349], ["C", "2i", 0.1097, 0.6767, 0.429], ["C", "2i", 0.1282, 0.8314, 0.5066], ["C", "2i", 0.1606, 0.75, 0.8064], ["C", "2i", 0.1538, 0.1524, 0.1375], ["C", "2i", 0.2351, 0.2558, 0.9966], ["C", "2i", 0.2421, 0.6187, 0.495], ["C", "2i", 0.4327, 0.0002, 0.6468], ["C", "2i", 0.4398, 0.7453, 0.5513], ["S", "2i", 0.2065, 0.3761, 0.9352], ["S", "2i", 0.2755, 0.1278, 0.6696], ["S", "2i", 0.3133, 0.9546, 0.2826], ["S", "2i", 0.4177, 0.1498, 0.9476], ["Cl", "2i", 0.4711, 0.494, 0.7422]], "relaxed_in": "r²SCAN+rVV10", "before_relaxation": {"source": "a measured one from the Crystallography Open Database", "space_group": "P-1", "cell": {"a": 6.367, "b": 10.368, "c": 13.414, "alpha": 111.45, "beta": 91.95, "gamma": 102.33}, "sites": [["N", "2i", 0.1339, 0.2447, 0.0748], ["N", "2i", 0.343, 0.8719, 0.5755], ["H", "2i", 0.0127, 0.8298, 0.5532], ["H", "2i", 0.0193, 0.8785, 0.7511], ["H", "2i", 0.0257, 0.379, 0.5872], ["H", "2i", 0.0499, 0.4281, 0.163], ["H", "2i", 0.1135, 0.0546, 0.0903], ["H", "2i", 0.1227, 0.8926, 0.4715], ["H", "2i", 0.1267, 0.6746, 0.9354], ["H", "2i", 0.136, 0.2761, 0.2913], ["H", "2i", 0.1772, 0.6812, 0.3643], ["H", "2i", 0.1805, 0.6766, 0.7476], ["H", "2i", 0.184, 0.5881, 0.5377], ["H", "2i", 0.2543, 0.8217, 0.8491], ["H", "2i", 0.3165, 0.5473, 0.438], ["H", "2i", 0.3215, 0.1728, 0.1584], ["H", "2i", 0.4385, 0.2397, 0.4946], ["H", "2i", 0.495, 0.2553, 0.3851], ["Sb", "2i", 0.4786, 0.6954, 0.1702], ["C", "2i", 0.0227, 0.6709, 0.8792], ["C", "2i", 0.043, 0.2015, 0.2293], ["C", "2i", 0.1217, 0.6796, 0.4304], ["C", "2i", 0.1303, 0.8293, 0.5091], ["C", "2i", 0.1315, 0.7439, 0.8083], ["C", "2i", 0.1688, 0.1553, 0.1345], ["C", "2i", 0.2416, 0.2545, 0.9957], ["C", "2i", 0.263, 0.6236, 0.4887], ["C", "2i", 0.4262, 0, 0.649], ["C", "2i", 0.4463, 0.7512, 0.5497], ["S", "2i", 0.2078, 0.3719, 0.9348], ["S", "2i", 0.2669, 0.1238, 0.6749], ["S", "2i", 0.3223, 0.9523, 0.2828], ["S", "2i", 0.4231, 0.1521, 0.9471], ["Cl", "2i", 0.4419, 0.4869, 0.7473]]}}, "measured": ["Measured at 298 K: a = 6.367 Å, b = 10.368 Å, c = 13.414 Å, α = 111.45°, β = 91.95° and γ = 102.33° (Zhai et al., Acta Crystallographica E, 2007; COD 2216654). The relaxed volume is 5.2% smaller. In the measured cell, the relaxed fractional coordinates put every atom but H within 0.21 Å of its measured place, and every H within 0.37 Å. A measured place of H is often rough, above all where it was found with X-rays, which hardly see H and put it too near the atom that it is bonded to."], "notes_on_the_results": {"notes": ["DFT reaches this structure both by itself and after a learned potential has taken the relaxation's first steps. No distortion of lower symmetry was looked for, except any that an order of spins or orbitals brings, so the crystal may be unstable against one.", "Its volume ends 5% smaller than in the measured structure from which it began. The calculation leaves out thermal and zero-point expansion.", "The strongest bonds, judged by their lengths, form separate SbC₁₀N₂H₁₆S₄Cl groups, and the shortest contact between those is H–H at 2.23 Å. Between atoms other than H it is N–Cl at 3.39 Å.", "The formation energy is relative to N₂ molecules, H₂ molecules, rhombohedral Sb, graphite, orthorhombic S₈ and Cl₂ molecules.", "No moments survive from a start with parallel spins.", "The band gap is indirect, from a point near k = (0.35, −0.09, 0.2) to the zone-boundary point k = (0, 0, 0.5). The least direct gap lies at the zone-boundary point k = (0, 0, 0.5). Here k is in the reciprocal axes of the conventional cell."]}, "run_times": {"relaxation_and_ground_state": ["The learned potential PET-MAD, first guess at the structure, which DFT may not use (68 atoms): 46 s on 4 vCPUs (AMD EPYC).", "r²SCAN+rVV10 single point, 3 runs (68 atoms): from 8 s (12 k-points) to 19 s (18 k-points, spin-polarised) on 16 vCPUs (AMD EPYC), summing to 44 s.", "r²SCAN+rVV10 relaxation, 3 runs (68 atoms): from 25 s (12 k-points, 11 steps) to 49 s (12 k-points, 15 steps) on 16 vCPUs (AMD EPYC), summing to 1.8 min.", "r²SCAN+rVV10 single point with band energies, 2 runs (68 atoms, 18 k-points): 33 s (bands at 66 k-points) and 35 s (bands at 45 k-points) on 16 vCPUs (AMD EPYC).", "r²SCAN+rVV10+SOC single point with band energies (68 atoms, 12 k-points, bands at 14 k-points): 33 s on 16 vCPUs (AMD EPYC).", "Together these used 70 vCPU-minutes."]}}